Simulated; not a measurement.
{"formula": "SrMoO4", "space_group": "I4_1/a", "property": "point defect", "of": {"defect": "O vacancy"}, "method": {"name": "r²SCAN supercell at one k-point, searched from several starting structures in PBEsol, corrected for its size, and set against HSE06's band edges", "program": "VASP 6.6.1, with our DFT code for the band edges and the permittivity, and pydefect 0.10.1 for the correction", "known_error": "Seven anion vacancies' levels were 0.6 eV from measured ones on average; formation energies were 0.5 eV off for Schottky and Frenkel pairs, nearly all in halides, and a like calculation of neutral oxygen vacancies was 0.8 eV off."}, "notes": ["Charges from +2 to 0 were calculated, in a supercell of 60 atoms whose images lie 10.4 Å apart. There, at one mean-value k-point, away from Γ, VASP relaxed five defect structures with PBEsol, and then, with r²SCAN, the best at each charge that the defect held. A relaxation stops, often at its first step in the second functional, once it is predicted to gain under 4 meV more in the first or 8 meV in the second, and that gain is counted. One that runs out of steps may have up to 50 meV left. The size correction (after Kumagai and Oba) uses a static permittivity of 7.9 to 9.9 by axis.", "In such a compound of Mo, HSE06's gap may be too wide as well as too narrow, and the levels' depths err with it. The edges' error also passes into the formation energies of charged states, and of those with a shallow or localised carrier.", "The remaining notes are on the crystal's structure and ground state.", "In a wide-gap oxide of Ti, V, Nb, Ta, Mo or W, the gap in r²SCAN is typically 0 to 15% below the measured edge of absorption, by our tests."], "caution": "Some of these results are doubtful; see the notes after them.", "structure": {"origin_choice": 2, "cell": {"a": 5.411, "c": 11.984}, "sites": [["Sr", "4a", 0, 0.25, 0.125], ["Mo", "4b", 0, 0.25, 0.625], ["O", "16f", 0.1379, 0.0137, 0.7065]], "relaxed_in": "r²SCAN", "starting_structure": "a measured one from the Crystallography Open Database"}, "values": {"host_band_gap_eV": 5.25, "stable_charges": [2, 1, 0], "further_charges_may_be_stable": true, "transition_levels": [{"charges": "+2/+1", "above_valence_band_eV": 2.34, "below_conduction_band_eV": 2.9}, {"charges": "+1/0", "above_valence_band_eV": 3.56, "below_conduction_band_eV": 1.68}], "formation_energy_with_fermi_level_at_valence_band_top_eV": {"+2": -4.0, "+1": -1.65, "0": 1.91}, "formation_energy_with_fermi_level_in_mid_gap_eV": 0.97, "growth_for_these_energies": {"favours_the_defect": "most", "chemical_potentials_from_elements_at_0_K_eV": {"O": -3.45}, "in_equilibrium_with": ["solid SrMoO₃ from the Materials Project"]}, "opposite_growth": {"chemical_potentials_from_elements_at_0_K_eV": {"O": -1.1}, "in_equilibrium_with": ["O₂ gas at 1000 K and 1 bar"], "adds_to_formation_energy_eV": 2.35}, "unpaired_electrons": {"+2": 0, "+1": 1, "0": 0}, "capture_of_a_carrier": {"charge_before": 2, "captures": "electron", "zero_phonon_line_eV": 2.9, "relaxation_energy_eV": 1.37, "mean_phonon_energy_meV": 52, "huang_rhys_factor": 26.4, "classical_barrier_to_nonradiative_capture_eV": 0.43, "emission_peak_if_radiative_eV": 1.53, "emission_width_at_300_K_eV": 0.72}}, "ground_state": {"method": "r²SCAN", "program": "our DFT code", "energy_above_hull_meV_per_atom": 0, "magnetic_order": "none"}, "notes_on_the_results": {"notes": ["Aligned by the mean electrostatic potential, HSE06's valence-band top lies 0.71 eV below r²SCAN's, and its conduction-band bottom 0.38 eV above r²SCAN's, whose gap is 4.15 eV with the supercell's settings. Unless it is said below, a deep level stays put while those edges move, so its depth changes by that edge's shift.", "At a charge of +2, its nearest Mo (at first 1.77 Å away) moves about 0.1 Å outwards. At a charge of +1, with one unpaired electron and 83% of the atoms' spin on one Mo, its nearest Mo (at first 1.77 Å away) moves about 0.05 Å outwards. At a charge of 0, its nearest Mo (at first 1.77 Å away) moves about 0.05 Å outwards.", "At a charge of +2 the defect can capture an electron from the conduction-band bottom, which frees 2.90 eV. The atoms then move, by 5.3 amu^½ Å in mass-weighted distance, and give 1.37 eV to phonons, so the emission peaks at 1.53 eV. Of that relaxation, 0.37 eV is the correction for the cell's size, mostly for the ions' polarisation beyond it. The motion and its forces are only those within the cell. By the forces that set off that motion, the phonons' mean energy is 52 meV, and so the Huang–Rhys factor is 26. That makes the band 0.63 eV wide at half its height in the cold, and 0.72 eV at 300 K. The two states' parabolas cross 0.43 eV up, which is the classical barrier to capture without light. Any error in HSE06's gap passes into these energies. Stiff modes rule the phonons' mean energy, so the Huang–Rhys factor is a lower bound. The electron is taken from its band's edge, though by this method it first traps itself in this crystal, by 0.76 eV, which would lower the zero-phonon line by as much. In our tests in GaN, this method's emission peaks were 0.15 to 0.9 eV too low.", "No run was made at a negative charge, since the search stops where PBEsol shows no level of the defect's own for more electrons, so such a state isn't ruled out.", "O₂ is taken as no richer than at 1000 K and 1 bar, and all else is at 0 K. With the Fermi level less than 2.00 eV above the valence-band top its energy is below zero, so it would form until it had pushed the Fermi level back.", "The remaining notes are on the crystal's structure and ground state.", "Learned potentials relaxed some other structures of this formula and put them higher, and DFT didn't calculate them, so one may still be lower."]}, "run_times": {"this_property": ["Our DFT code, r²SCAN single point (12 atoms, 75 k-points): 3 s on 4 vCPUs (AMD EPYC).", "Our DFT code, HSE06 single point with band energies (12 atoms, 32 k-points, bands at 1 k-point): 15 s on 16 vCPUs (AMD EPYC).", "Our DFT code, r²SCAN single point with band energies (12 atoms, 128 k-points, bands at 4 k-points): 11 s on 4 vCPUs (AMD EPYC).", "Our DFT code, r²SCAN DFPT Γ-point phonons, permittivity and Born charges with their ground state (12 atoms, 75 k-points, 75-point k-mesh for the density and further k-points of its own for the field's response): 11 s on 16 vCPUs (AMD EPYC).", "pydefect, finite-size charge corrections, 8 runs: 2 to 3 s each on 4 vCPUs (Intel Xeon), summing to 17 s.", "Its runs, timed or not, include those on the perfect crystal, and any on an element, but not those behind its hull of competing phases."]}}